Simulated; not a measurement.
{"formula": "SrLaPS", "space_group": "R3m", "property": "infrared spectrum", "method": {"name": "r²SCAN+rVV10, from the harmonic vibrations at Γ and the Born charges, with the response to a field in r²SCAN", "program": "dft", "known_error": "In our tests of r²SCAN on 200 measured infrared and Raman lines of 41 crystals, half of the frequencies were within 1.6% and nine in ten within 7%, soft ones worst, but no intensity was compared with a measurement."}, "notes": ["By symmetry, the optical modes are 3A1 + 3E, seen in both Raman and infrared spectra.", "Only a few kinds of bond are examined in naming a mode's motion, so it may also stretch others.", "The lines are at their harmonic, transverse frequencies. Stability away from Γ wasn't calculated. Intensities are areas, averaged over directions and for a mole of the formula as it's written. A relative one has the largest as 100. Brackets give the direction of the field that is absorbed. Only the main shares of the kinetic energy are given.", "The remaining notes are on the crystal's structure and ground state.", "The gap in r²SCAN+rVV10 is typically 20 to 30% too narrow, by our tests."], "structure": {"cell": {"a": 4.286, "c": 20.951}, "sites": [["Sr", "3a", 0, 0, 0], ["La", "3a", 0, 0, 0.4956], ["P", "3a", 0, 0, 0.7546], ["S", "3a", 0, 0, 0.2467]], "relaxed_in": "r²SCAN+rVV10", "starting_structure": "a calculated one from the Alexandria database"}, "values": {"infrared_active_lines": 6, "strongest_line_cm-1": 169, "its_intensity_km_per_mol": 1100, "total_intensity_km_per_mol": 2502, "highest_polar_longitudinal_frequency_cm-1": 302, "lines": [{"frequency_cm-1": 99, "symmetry": "E (⊥ c)", "relative_intensity": 3, "raman_active": true, "kinetic_energy": "Sr 55%, La 43%"}, {"frequency_cm-1": 169, "symmetry": "E (⊥ c)", "relative_intensity": 100, "raman_active": true, "kinetic_energy": "S 78%", "motion": "stretches La–S"}, {"frequency_cm-1": 169, "symmetry": "A1 (∥ c)", "relative_intensity": 14, "raman_active": true, "kinetic_energy": "Sr 69%, La 19%"}, {"frequency_cm-1": 190, "symmetry": "A1 (∥ c)", "relative_intensity": 42, "raman_active": true, "kinetic_energy": "S 56%, La 32%", "motion": "stretches La–S"}, {"frequency_cm-1": 214, "symmetry": "E (⊥ c)", "relative_intensity": 63, "raman_active": true, "kinetic_energy": "P 86%", "motion": "stretches La–P"}, {"frequency_cm-1": 271, "symmetry": "A1 (∥ c)", "relative_intensity": 5, "raman_active": true, "kinetic_energy": "P 73%, S 25%", "motion": "stretches La–P"}]}, "ground_state": {"method": "r²SCAN+rVV10", "program": "dft", "energy_above_hull_meV_per_atom": 67, "magnetic_order": "none"}, "notes_on_the_results": {"notes": ["The Born charges, as means over directions and each element's atoms, are 2.51 for Sr, 3.90 for La, −3.54 for P and −2.87 for S. A line's dipole needn't follow from the mean Born charges, since their principal values run from 2.88 to 4.40 for La."]}, "run_times": {"this_property": ["r²SCAN+rVV10 finite-difference Γ-point phonons with their ground state (4 atoms, 196 k-points): 9 s on 16 vCPUs (AMD EPYC).", "r²SCAN DFPT permittivity and Born charges with their ground state (4 atoms, 196 k-points, further k-points of its own for the field's response): 53 s on 4 vCPUs (Intel Xeon).", "Together these used 5.9 vCPU-minutes."]}}